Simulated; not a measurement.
{"series": "Ions by the loss of Cl from MoOClₙ, in the gas", "what_changes": "the number of Cl ligands, n", "about": "These values are gathered from the members' own records, and the series may have further members that aren't given here. A pair of members is compared in the methods that have both. The methods disagree on it if two put it in opposite orders, each by more than any stated margin, and it's otherwise too close to tell if one is within that margin. Signs are counted likewise. A percentage is null where the mean size is within the margin. Agreement between methods doesn't show that they're right.", "quantities": [{"quantity": "the threshold at 0 K of dissociative attachment, with the electron on what is lost, in eV", "methods_and_checks": ["A threshold is the least energy that an electron has to bring for the parts at rest, with no barrier or resonance calculated, and a negative one means that the step gives out energy. Single points in PySCF, in a triple-zeta basis with diffuse functions (quadruple zeta for CCSD(T)), on ωB97X-D3(BJ) structures, with a shared spin–orbit shift and, unless the value is vertical, zero-point energy. A member may never have been made. Each ion has the lowest form that any start reached. Other isomers weren't searched for, and may lie lower. Thresholds of attachment aren't checked against measurements."], "members": [{"member": "e⁻ + MoOCl → MoO + Cl⁻", "ωB97M-V": 1.15, "PBE0-D3(BJ)": 1.14, "r²SCAN-D4": 1.15, "B2GP-PLYP-D3(BJ)": 1.28, "CCSD(T)": 1.23}, {"member": "e⁻ + MoOCl2 → MoOCl + Cl⁻", "ωB97M-V": 0.82, "PBE0-D3(BJ)": 0.86, "r²SCAN-D4": 0.88, "B2GP-PLYP-D3(BJ)": 0.93, "CCSD(T)": 0.82}, {"member": "e⁻ + MoOCl3 → MoOCl2 + Cl⁻", "ωB97M-V": -0.37, "PBE0-D3(BJ)": -0.18, "r²SCAN-D4": 0.0, "B2GP-PLYP-D3(BJ)": -0.06, "CCSD(T)": -0.24}, {"member": "e⁻ + MoOCl4 → MoOCl3 + Cl⁻", "ωB97M-V": -1.76, "PBE0-D3(BJ)": -1.48, "r²SCAN-D4": -1.24, "B2GP-PLYP-D3(BJ)": -1.3, "CCSD(T)": -1.5}], "agreement": {"margin": 0.05, "all methods": {"on_each_member's_sign": {"agree": 3, "disagree": 0, "too_close_to_tell": 1}, "on_each_pair's_order": {"agree": 6, "disagree": 0}}, "PBE0-D3(BJ) against ωB97M-V": {"on_each_member's_sign": {"agree": 4, "disagree": 0}, "on_each_pair's_order": {"agree": 6, "disagree": 0}, "mean_difference": 0.125, "mean_absolute_difference_as_percent_of_the_mean_size": 12.7, "mean_absolute_difference_in_changes_between_members_as_percent_of_their_mean_size": 10.3}, "r²SCAN-D4 against ωB97M-V": {"on_each_member's_sign": {"agree": 3, "disagree": 0, "too_close_to_tell": 1}, "on_each_pair's_order": {"agree": 6, "disagree": 0}, "mean_difference": 0.238, "mean_absolute_difference_as_percent_of_the_mean_size": 23.2, "mean_absolute_difference_in_changes_between_members_as_percent_of_their_mean_size": 18.9}, "B2GP-PLYP-D3(BJ) against ωB97M-V": {"on_each_member's_sign": {"agree": 4, "disagree": 0}, "on_each_pair's_order": {"agree": 6, "disagree": 0}, "mean_difference": 0.253, "mean_absolute_difference_as_percent_of_the_mean_size": 24.6, "mean_absolute_difference_in_changes_between_members_as_percent_of_their_mean_size": 12.4}, "CCSD(T) against ωB97M-V": {"on_each_member's_sign": {"agree": 4, "disagree": 0}, "on_each_pair's_order": {"agree": 6, "disagree": 0}, "mean_difference": 0.118, "mean_absolute_difference_as_percent_of_the_mean_size": 11.5, "mean_absolute_difference_in_changes_between_members_as_percent_of_their_mean_size": 8.4}}}, {"quantity": "the threshold at 0 K of dissociative ionisation, in eV", "methods_and_checks": ["A threshold is the least energy that an electron has to bring for the parts at rest, with no barrier or resonance calculated, and a negative one means that the step gives out energy. Single points in PySCF, in a triple-zeta basis with diffuse functions (quadruple zeta for CCSD(T)), on ωB97X-D3(BJ) structures, with a shared spin–orbit shift and, unless the value is vertical, zero-point energy. A member may never have been made. Each ion has the lowest form that any start reached. Other isomers weren't searched for, and may lie lower. The check that follows covers only the members that are marked as within it. On 16 measured thresholds of dissociative ionisation (of halomethanes, three hydrides and three carbonyls), ωB97M-V is off by a mean of 0.25 eV (2.1%), which passes the limit of 3% that was set beforehand, as do its trends."], "members": [{"member": "e⁻ + MoOCl → MoO⁺ + Cl + 2 e⁻", "note": "The methods disagree on the spin of MoO⁺: the doublet is lower in ωB97M-V, by up to 0.10 eV. The relaxed MoO⁺ is taken as the quartet in every method.", "ωB97M-V": 12.27, "PBE0-D3(BJ)": 12.29, "r²SCAN-D4": 12.39, "B2GP-PLYP-D3(BJ)": 12.18, "CCSD(T)": 12.16}, {"member": "e⁻ + MoOCl2 → MoOCl⁺ + Cl + 2 e⁻", "ωB97M-V": 12.66, "PBE0-D3(BJ)": 12.7, "r²SCAN-D4": 12.82, "B2GP-PLYP-D3(BJ)": 12.65, "CCSD(T)": 12.69}, {"member": "e⁻ + MoOCl3 → MoOCl2⁺ + Cl + 2 e⁻", "ωB97M-V": 12.56, "PBE0-D3(BJ)": 12.55, "r²SCAN-D4": 12.54, "B2GP-PLYP-D3(BJ)": 12.46, "CCSD(T)": 12.48}, {"member": "e⁻ + MoOCl4 → MoOCl3⁺ + Cl + 2 e⁻", "ωB97M-V": 10.67, "PBE0-D3(BJ)": 10.7, "r²SCAN-D4": 10.76, "B2GP-PLYP-D3(BJ)": 10.62, "CCSD(T)": 10.64}], "agreement": {"margin": 0.05, "all methods": {"on_each_member's_sign": {"agree": 4, "disagree": 0}, "on_each_pair's_order": {"agree": 6, "disagree": 0}}, "PBE0-D3(BJ) against ωB97M-V": {"on_each_member's_sign": {"agree": 4, "disagree": 0}, "on_each_pair's_order": {"agree": 6, "disagree": 0}, "mean_difference": 0.02, "mean_absolute_difference_as_percent_of_the_mean_size": 0.2, "mean_absolute_difference_in_changes_between_members_as_percent_of_their_mean_size": 2.6}, "r²SCAN-D4 against ωB97M-V": {"on_each_member's_sign": {"agree": 4, "disagree": 0}, "on_each_pair's_order": {"agree": 6, "disagree": 0}, "mean_difference": 0.0875, "mean_absolute_difference_as_percent_of_the_mean_size": 0.8, "mean_absolute_difference_in_changes_between_members_as_percent_of_their_mean_size": 9.1}, "B2GP-PLYP-D3(BJ) against ωB97M-V": {"on_each_member's_sign": {"agree": 4, "disagree": 0}, "on_each_pair's_order": {"agree": 6, "disagree": 0}, "mean_difference": -0.0625, "mean_absolute_difference_as_percent_of_the_mean_size": 0.5, "mean_absolute_difference_in_changes_between_members_as_percent_of_their_mean_size": 5.0}, "CCSD(T) against ωB97M-V": {"on_each_member's_sign": {"agree": 4, "disagree": 0}, "on_each_pair's_order": {"agree": 6, "disagree": 0}, "mean_difference": -0.0475, "mean_absolute_difference_as_percent_of_the_mean_size": 0.5, "mean_absolute_difference_in_changes_between_members_as_percent_of_their_mean_size": 7.5}}}, {"quantity": "the threshold at 0 K of dissociative attachment, with the electron on what remains, in eV", "methods_and_checks": ["A threshold is the least energy that an electron has to bring for the parts at rest, with no barrier or resonance calculated, and a negative one means that the step gives out energy. Single points in PySCF, in a triple-zeta basis with diffuse functions (quadruple zeta for CCSD(T)), on ωB97X-D3(BJ) structures, with a shared spin–orbit shift and, unless the value is vertical, zero-point energy. A member may never have been made. Each ion has the lowest form that any start reached. Other isomers weren't searched for, and may lie lower. Thresholds of attachment aren't checked against measurements."], "members": [{"member": "e⁻ + MoOCl → MoO⁻ + Cl", "note": "The methods disagree on the spin of MoO⁻: the sextet is lower in PBE0-D3(BJ) and r²SCAN-D4, by up to 0.23 eV. The relaxed MoO⁻ is taken as the quartet in every method.", "ωB97M-V": 3.55, "PBE0-D3(BJ)": 3.74, "r²SCAN-D4": 3.84, "B2GP-PLYP-D3(BJ)": 3.74, "CCSD(T)": 3.51}, {"member": "e⁻ + MoOCl2 → MoOCl⁻ + Cl", "note": "The methods disagree on the spin of MoOCl⁻: the quintet is lower in PBE0-D3(BJ) and r²SCAN-D4, by up to 0.12 eV. The relaxed MoOCl⁻ is taken as the triplet in every method.", "ωB97M-V": 2.88, "PBE0-D3(BJ)": 3.08, "r²SCAN-D4": 3.19, "B2GP-PLYP-D3(BJ)": 2.99, "CCSD(T)": 2.84}, {"member": "e⁻ + MoOCl3 → MoOCl2⁻ + Cl", "ωB97M-V": 1.01, "PBE0-D3(BJ)": 1.37, "r²SCAN-D4": 1.66, "B2GP-PLYP-D3(BJ)": 1.37, "CCSD(T)": 1.13}, {"member": "e⁻ + MoOCl4 → MoOCl3⁻ + Cl", "note": "ωB97M-V is 0.36 eV from CCSD(T) for this value, so the main value is unsure. CCSD(T) is unsure, since its triples move it by 0.83 eV for this value.", "ωB97M-V": -1.41, "PBE0-D3(BJ)": -0.97, "r²SCAN-D4": -0.48, "B2GP-PLYP-D3(BJ)": -0.69, "CCSD(T)": -1.05}], "agreement": {"margin": 0.05, "all methods": {"on_each_member's_sign": {"agree": 4, "disagree": 0}, "on_each_pair's_order": {"agree": 6, "disagree": 0}}, "PBE0-D3(BJ) against ωB97M-V": {"on_each_member's_sign": {"agree": 4, "disagree": 0}, "on_each_pair's_order": {"agree": 6, "disagree": 0}, "mean_difference": 0.298, "mean_absolute_difference_as_percent_of_the_mean_size": 13.4, "mean_absolute_difference_in_changes_between_members_as_percent_of_their_mean_size": 5.4}, "r²SCAN-D4 against ωB97M-V": {"on_each_member's_sign": {"agree": 4, "disagree": 0}, "on_each_pair's_order": {"agree": 6, "disagree": 0}, "mean_difference": 0.545, "mean_absolute_difference_as_percent_of_the_mean_size": 24.6, "mean_absolute_difference_in_changes_between_members_as_percent_of_their_mean_size": 13.5}, "B2GP-PLYP-D3(BJ) against ωB97M-V": {"on_each_member's_sign": {"agree": 4, "disagree": 0}, "on_each_pair's_order": {"agree": 6, "disagree": 0}, "mean_difference": 0.345, "mean_absolute_difference_as_percent_of_the_mean_size": 15.6, "mean_absolute_difference_in_changes_between_members_as_percent_of_their_mean_size": 11.9}, "CCSD(T) against ωB97M-V": {"on_each_member's_sign": {"agree": 4, "disagree": 0}, "on_each_pair's_order": {"agree": 6, "disagree": 0}, "mean_difference": 0.1, "mean_absolute_difference_as_percent_of_the_mean_size": 6.3, "mean_absolute_difference_in_changes_between_members_as_percent_of_their_mean_size": 8.1}}}]}